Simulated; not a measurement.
{"formula": "Sc4NiAu2Zn", "space_group": "R-3m", "property": "relaxed structure and formation energy", "method": {"name": "r²SCAN", "program": "our DFT code", "known_error": "On alloys and other crystals with few anions or none in our tests, it missed measured formation enthalpies by 0.05 eV per atom and volumes by 1.5% on average. Its competing phases and elements may have used any of our builds. Put on one zero, their energies agreed within 0.13 meV per atom in nine of ten, but about one magnetic run in fifty ended in another state."}, "notes": ["A learned potential took the relaxation's first steps, and DFT finished it. No distortion of lower symmetry was looked for, except any that an order of spins or orbitals brings, so the crystal may be unstable against one.", "The values with spin–orbit coupling rest on a further run, with no atom moved. All the others leave it out. In our tests on six compounds, our DFT code and VASP differed by 0.01 eV per atom on average in the coupling's effect on the formation energy.", "The hull is built from a list of measured and predicted phases of these elements, in the same method. Most of those were relaxed by a learned potential and then loosely by DFT, which in a few left the potential's cell as it was.", "In our tests the cohesive energies of 22 transition metals missed by 0.4 eV per atom on average, and a compound carries its elements' errors in proportion.", "The states at the Fermi level are averaged over about 0.1 eV.", "A label such as Sc1 counts that element's sites, in the structure's order.", "The formation energy is relative to hcp Sc (ferromagnetic in r²SCAN, unlike the real metal; the moments lower that metal by about 40 meV per Sc atom), ferromagnetic fcc Ni, fcc Au and hcp Zn.", "Our list of phases has no other structure of this formula, so none was compared."], "values": {"formation_energy_eV_per_atom": -0.634, "energy_above_hull_meV_per_atom": 32, "cohesive_energy_eV_per_atom": 4.27, "band_gap_eV": 0.0, "states_at_fermi_level_per_eV_per_atom": 0.58, "unenhanced_sommerfeld_coefficient_mJ_per_K2_per_mol_of_atoms": 1.37, "density_g_per_cm3": 7.93, "volume_Å3_per_atom": 18.27, "magnetic_order": "none", "formation_energy_with_spin_orbit_eV_per_atom": -0.658, "band_gap_with_spin_orbit_eV": 0.0, "states_at_fermi_level_with_spin_orbit_per_eV_per_atom": 0.56, "dimensions_of_bonding": 3, "is_polar": false, "nearest_neighbours_Å": {"Sc–Ni": 2.74, "Sc–Au": 2.81, "Sc–Zn": 2.92}, "neighbours": {"Sc1": "1 Ni at 2.74 Å, 4 Au (3 at 2.81 and 1 at 2.87 Å), 3 Zn at 2.92 Å and 6 Sc (3 at 3.30 and 3 at 3.46 Å)", "Sc2": "3 Ni at 2.85 Å, 4 Au (1 at 2.89 and 3 at 2.95 Å), 1 Zn at 2.96 Å and 6 Sc (3 at 3.21 and 3 at 3.30 Å)", "Ni": "8 Sc (2 at 2.74 and 6 at 2.85 Å) [cube]", "Au": "8 Sc at 2.81 to 2.95 Å and 3 Zn at 3.25 Å", "Zn": "8 Sc (6 at 2.92 and 2 at 2.96 Å) and 6 Au at 3.25 Å"}, "shortest_distances_of_other_pairs_Å": {"Ni–Au": 3.39}, "lowest_mixture_of_other_formulas": [{"formula": "Sc6Au5Zn", "space_group": "Cmmm", "share_of_atoms": 0.375, "formation_energy_eV_per_atom": -0.791, "structure_is_from": "Alexandria"}, {"formula": "Sc2Ni2Zn", "space_group": "Immm", "share_of_atoms": 0.312, "formation_energy_eV_per_atom": -0.493, "structure_is_from": "OQMD"}, {"formula": "Sc2Au", "space_group": "Pnma", "share_of_atoms": 0.188, "formation_energy_eV_per_atom": -0.715, "structure_is_from": "the Materials Project"}, {"formula": "Sc2AuZn", "space_group": "P4/mmm", "share_of_atoms": 0.125, "formation_energy_eV_per_atom": -0.651, "structure_is_from": "OQMD"}], "energy_above_that_mixture_meV_per_atom": 32}, "structure": {"cell": {"a": 4.702, "c": 22.903}, "sites": [["Sc", "6c", 0, 0, 0.1198], ["Sc", "6c", 0, 0, 0.3709], ["Ni", "3a", 0, 0, 0], ["Au", "6c", 0, 0, 0.2449], ["Zn", "3b", 0, 0, 0.5]], "relaxed_in": "r²SCAN", "before_relaxation": {"source": "a calculated one from the Alexandria database", "space_group": "R-3m", "cell": {"a": 4.739, "c": 23.063}, "sites": [["Sc", "6c", 0, 0, 0.1197], ["Sc", "6c", 0, 0, 0.3708], ["Ni", "3a", 0, 0, 0], ["Au", "6c", 0, 0, 0.2447], ["Zn", "3b", 0, 0, 0.5]]}}, "notes_on_the_results": {"notes": ["No lower state came from starting with parallel or opposed spins."]}, "run_times": {"relaxation_and_ground_state": ["The learned potential PET-OMat, first guess at the structure, which DFT may not use (8 atoms): 13 s on 4 vCPUs (AMD EPYC).", "Our DFT code, r²SCAN single point, 7 runs: from 8 s (8 atoms, 256 k-points, light settings) to 38 s (16 atoms, 128 k-points, spin-polarised, light settings) on 4 vCPUs (AMD EPYC), summing to 2.1 min.", "Our DFT code, r²SCAN single point, 2 runs (16 atoms, 128 k-points, spin-polarised, light settings): 15 to 23 s each on 16 vCPUs (AMD EPYC).", "Our DFT code, r²SCAN relaxation (8 atoms, 256 k-points, 4 steps): 18 s on 4 vCPUs (AMD EPYC).", "Our DFT code, r²SCAN single point with band energies (8 atoms, 338 k-points, bands at 154 k-points): 26 s on 4 vCPUs (AMD EPYC).", "Our DFT code, r²SCAN single point with density of states (8 atoms, 108 k-points, 864-point k-mesh for the density of states): 14 s on 4 vCPUs (AMD EPYC).", "Our DFT code, r²SCAN+SOC single point with density of states (8 atoms, 108 k-points, 864-point k-mesh for the density of states): 16 s on 16 vCPUs (AMD EPYC).", "Together these used 27 vCPU-minutes."]}}